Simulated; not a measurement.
{"defect": "a dangling bond on Si, backed by two Ge and one Si", "passivant": "SH", "place": "0.6 Å into the Si₀.₇₅Ge₀.₂₅ from interface 4, the lower (001) face of Si₀.₇₅Ge₀.₂₅ under SiO₂", "stack": "HfO₂/SiO₂ on Si₀.₇₅Ge₀.₂₅(001)", "series": ["one dangling bond's passivants (at H116, a dangling bond on Si, backed by two Ge and one Si) in a stack of HfO₂/SiO₂ on Si₀.₇₅Ge₀.₂₅(001), by the passivant", "SH on the dangling bonds in a stack of HfO₂/SiO₂ on Si₀.₇₅Ge₀.₂₅(001)"], "model": "The clean cell has 289 atoms and is 10.9 × 10.9 Å in the plane. It repeats 16 Å of Si₀.₇₅Ge₀.₂₅, 6 Å of amorphous SiO₂, 10 Å of amorphous HfO₂ and 6 Å of amorphous SiO₂, with no vacuum. The cell is a periodic stack of 16 Å of Si₀.₇₅Ge₀.₂₅(001), at Si's r²SCAN lattice in the plane, and 10 Å of amorphous HfO₂, of about 9.5 g/cm³, with 6 Å of amorphous SiO₂ between them on each side. The alloy is ordered, and its outermost plane on each face is all Si. The channel's two faces have 24 Si–O and 4 Si–H bonds, and 2 Si–Si between their own atoms. The film has just enough oxygen to close every shell. The learned potentials NEP89 and PET-MAD melted the film and cooled it over about 160 ps, with restraints that kept the faces' chosen bonds, the layers and a small dipole, and kept it from crystallising. It was chosen from several such quenches for a clean gap and a weak field in the channel, in r²SCAN, as HfO₂/SiO₂ on Si(001), whose elements were then changed. r²SCAN made and undid 12 defects in it, to let it settle, and relaxed its atoms and its period. A real interface has many local structures, and this is only one model.", "method": "Plane-wave PAW DFT in our DFT code, with waves that fade out about a cutoff of 510 eV and end at 561, the one k-point (¼, ¼, ¼) and 0.01 eV of Gaussian smearing. The meta-GGA r²SCAN and the screened hybrid HSE06 each relaxed all the atoms, at a fixed lattice. The learned potential PET-MAD, which knows no charge, relaxed 11 starts of the bare defect and 50 with the passivant, and proposed their forms. Rough neutral single points, and then the relaxed states' orbitals, suggested which charges could be stable with the Fermi level between about -1.6 and 2.5 eV on HSE06's scale below. No charge past ±4 was tried, nor past ±2 in a cell that differs from the clean one only by an O atom or an added H. r²SCAN relaxed the likeliest forms, and any that were built by rule, with the charge +1, 0 or −1 when bare and 0 with the passivant. In each charge that the passivated one held, it also relaxed any new form among the lowest two that another learned potential found from those forms and 32 or more distortions. For the passivated defect that search had two rounds, whose starts and forms are counted together, repeats included. The second had more and other distortions, and handed up to twice as many forms to r²SCAN. HSE06 relaxed the lowest of them, and further starts. Each charge's lowest state was then solved again with a free spin and a search for lower electronic states. A charge counts only if it stays at the defect, and its periodic images are removed by this study's own solution of Komsa and Pasquarello's model for layered dielectrics. The single points are only of the charges that HSE06 holds. So small a cell can't show a shallow level. A layer's band edges are calculated apart, in the same functional on a k-mesh, and lined up by the potential at its inner atoms. They are the bulk material's, and lack a thin layer's confinement, though a monolayer's are those of the lone sheet. A crystal's have r²SCAN's shift from spin–orbit coupling, which nothing else has, and a glass's lie in the tails of its bands. No energy has vibrations or temperature.", "known_errors": "Against 10 measured activation energies of H₂'s reaction with dangling bonds and of the H's loss, with zero-point terms, HSE06 was 0.35 eV off on average (16% of their size). That missed our marks, but beat predicting no change between like cases. The others' mean misses were: HISS 0.36 eV (17%), r²SCAN 0.39 eV (18%). At the Si and Ge of a channel, its barriers counted from H₂ in the gas were on average 0.33 eV too low (21%), and its energies to free an H atom 0.48 eV too high (18%). Some of the measured barriers count from H₂ dissolved in the oxide, which could move that first error by 0.1 eV (6%) either way. Those are all in Si, SiGe, SiC or SiO₂, and no other material's, passivant's or step's energy was checked. r²SCAN's anharmonic X–H stretches were on average 2.6% from 12 measured ones, some of them on free surfaces. That failed our check, as it did no better between like cases than predicting no change. Against 10 measured levels of dangling bonds at Si and SiC under SiO₂, HSE06 was 0.58 eV off on average (28% of the gap). That failed our check, as it did no better between like cases than predicting no change. On Si its +1/0 levels were on average 0.31 eV too low (28%), and its 0/−1 levels 0.13 eV too high (12%). On SiC those of a C adatom over a second-layer C, which may not be the measured centre, were 2.01 eV too high (62%). Against 46 measured levels of main-group defects in bulk crystals, placed in the middle of such stacks' channels, HSE06 gave a value for 43, and was 0.13 eV off on average (7% of the gap). That missed our marks, but beat predicting no change between like cases. Against 24 measured levels of transition metals placed likewise, HSE06 was 0.18 eV off on average (13% of the gap). That passed our check. Against 9 measured levels in insulators, which are less surely assigned, HSE06 gave a value for 7, and was 0.54 eV off on average (8% of the insulator's calculated gap), mostly too low. That missed our marks, but beat predicting no change between like cases. Against 36 measured valence offsets at insulators, HSE06 was 0.73 eV off on average (36% of their size), mostly too low. That missed our marks, but beat predicting no change between like cases. HSE06's isotropic hyperfine couplings were a median of 22% from 9 measured ones. That missed our marks, but beat predicting no change between like cases. This stack's HSE06 barrier for holes from amorphous HfO₂ into amorphous SiO₂, as a mean over its interfaces, is 0.54 eV (53%) under the median of 2 laboratories' measurements. A 4×4 k-mesh moved r²SCAN's formation energies of seven defects by up to 0.03 eV (about 1%) in a stack on Si that is 12 Å wide, and a Si vacancy's by 0.18 eV (about 5%) in one of 11 Å. The search for forms had one round unless the method says two, and it can miss a lower one, above all in a glass. After one round, a harder search put some charge over 0.1 eV lower in r²SCAN in 18 of 70 random defects, by 0.55 eV on average (19% of those formation energies) and up to 1.3. After two, a third round did so in 8 of 50 others, by 0.47 eV on average (23% of those formation energies) and up to 1.0. A state with fewer than two unpaired electrons had our DFT code's light search for lower electronic states, and its standard one lowered none of 180 such states. In 139 defects, VASP's r²SCAN levels on the same structures differed by 0.02 eV on average (0.8% of the first layer's HSE06 gap). In 73 cases drawn at random, a wider search from another seed found a passivated form over 0.1 eV lower in r²SCAN for 21, by up to 3.44 eV (74% of its binding energy). In 69 cases, VASP's r²SCAN binding energy on the same structures differed by 0.03 eV on average (0.5%).", "notes": ["The stack was built round an H atom at this site, so a larger passivant may have less room than one that was there as the insulator grew.", "In each charge the search preferred forms in which the passivant stays as a cap on that atom. One with other bonds can be lower.", "Bare: At a level outside the gap of Si₀.₇₅Ge₀.₂₅, one of the two charges would in time give its carrier to those bands. It stays at the defect here, since this thin cell's gap is wider or its own atoms hold it.", "With the passivant: No other charge was run, as no form had an orbital at the defect that could take one in that range. This cell can't show a shallow level.", "With the passivant: The defect may have further levels in its own layer's wider gap, since a charge whose orbital lies in the bands of Si₀.₇₅Ge₀.₂₅ can't be kept on it here."], "conventions": "Edges, levels and orbitals count from each functional's own valence edge of Si₀.₇₅Ge₀.₂₅, where that layer comes nearest to the bare defect. A built-in field makes that edge vary with depth, which moves any energy that changes the charge. A binding energy is what it takes to remove the passivant, and a reaction energy is negative where passivation gives energy off. A solid element has its r²SCAN structure, a dense k-mesh, and no spin unless it's Cr, Mn, Fe, Co or Ni. An energy at an edge or at mid-gap has the Fermi level there in Si₀.₇₅Ge₀.₂₅, and each defect in its lowest held charge. Atoms keep their numbers in the clean stack, added ones follow those, and z runs across the layers. Each near atom is at its periodic image nearest the defect, so a bond may cross the cell's edge. An IAO charge is an atom's charge in our DFT code's intrinsic atomic orbitals.", "band_edges_eV": {"HSE06": {"Si₀.₇₅Ge₀.₂₅": {"valence": 0.0, "conduction": 0.91}, "amorphous HfO₂": {"valence": -3.5, "conduction": 2.05}, "amorphous SiO₂": {"valence": -4.07, "conduction": 3.4}}, "HISS": {"Si₀.₇₅Ge₀.₂₅": {"valence": 0.0, "conduction": 1.17}, "amorphous HfO₂": {"valence": -3.94, "conduction": 2.42}, "amorphous SiO₂": {"valence": -4.61, "conduction": 3.93}}, "TASK": {"Si₀.₇₅Ge₀.₂₅": {"valence": 0.0, "conduction": 0.84}, "amorphous HfO₂": {"valence": -3.25, "conduction": 2.07}, "amorphous SiO₂": {"valence": -3.86, "conduction": 4.64}}, "r²SCAN": {"Si₀.₇₅Ge₀.₂₅": {"valence": 0.0, "conduction": 0.57}, "amorphous HfO₂": {"valence": -2.99, "conduction": 1.46}, "amorphous SiO₂": {"valence": -3.46, "conduction": 2.9}}, "G₀W₀ from HSE06, in the bulk crystal, on HSE06's scale, with no like correction to the defect's levels": {"known_error": "G₀W₀'s edges aren't shown to be better than the hybrids'. It has no vertex terms or vibrations, its gap of Si is 1.41 eV, or 26% over the 1.12 measured at room temperature, and a start from r²SCAN made seven crystals' gaps 6 to 15% narrower.", "Si₀.₇₅Ge₀.₂₅": {"valence": -0.55, "conduction": 0.63}}}, "binding_energy_eV": {"against a free SH radical": {"with both in charge 0": {"HSE06": 2.14, "HISS": 2.2, "r²SCAN": 2.32}, "at the valence edge": {"HSE06": 2.14, "HISS": 2.2, "r²SCAN": 2.32}, "at mid-gap": {"HSE06": 2.14, "HISS": 2.2, "r²SCAN": 2.31}, "at the conduction edge": {"HSE06": 1.72, "HISS": 1.84, "r²SCAN": 2.03}}}, "reaction_energy_at_mid-gap_eV": {"exchanging atoms with orthorhombic S₈ and H₂ molecules": {"HSE06": -0.79, "HISS": -0.97, "r²SCAN": -0.87}, "from H₂S, giving off 1/2 H₂": {"HSE06": -0.37, "HISS": -0.47, "r²SCAN": -0.59}}, "effect on the gap of Si₀.₇₅Ge₀.₂₅": {"bare, it has a deep level in the gap; with the passivant, it is neutral across the gap": ["HSE06", "HISS", "r²SCAN"]}, "lowest_held_charges_as_the_Fermi_level_rises_through_that_gap": {"bare": {"HSE06": ["0", "−1"], "HISS": ["0", "−1"], "TASK": ["0", "−1"], "r²SCAN": ["0", "−1"]}, "passivated": {"HSE06": ["0"], "HISS": ["0"], "r²SCAN": ["0"]}}, "charge_transition_levels_eV": {"bare": {"+1/0": {"HSE06": -0.3, "HISS": -0.25, "TASK": -0.45}, "0/−1": {"HSE06": 0.49, "HISS": 0.81, "TASK": 0.43, "r²SCAN": 0.28}}, "passivated": "No deep level was found."}, "agreement_of_the_functionals": {"spread_of_the_binding_energy_at_mid-gap": "0.17 eV, or 8% of HSE06's binding energy", "all_give_the_reaction_with_the_elements_one_sign": true, "all_give_one_effect_on_the_gap": true}, "bare_at_mid-gap_in_HSE06": [{"charge": "0", "net_spin_moment_mu_B": 1, "atoms": [{"atom": "Si6", "bonds_angstrom": {"Ge16": 2.363, "Ge9": 2.365, "Si5": 2.393}, "bond_angles_degrees": [103.6, 106.4, 109.9], "iao_charge": -0.01, "iao_charge_in_the_clean_stack": 0.11}], "largest_move_of_a_host_atom_angstrom": {"within 5 Å": 0.12, "beyond": 0.08}, "hirshfeld_spins": {"Si6": 0.55}, "hyperfine_couplings_MHz": [{"atom": "Si6", "isotope": "Si-29", "isotropic": -297.1, "principal_values": [-434.2, -229.7, -227.4]}, {"atom": "Si21", "isotope": "Si-29", "isotropic": -46.2, "principal_values": [-53.0, -43.4, -42.1]}, {"atom": "Si22", "isotope": "Si-29", "isotropic": -39.2, "principal_values": [-46.0, -36.2, -35.3]}, {"atom": "Si5", "isotope": "Si-29", "isotropic": -11.0, "principal_values": [-23.6, -5.5, -3.7]}], "localised_orbitals": [{"eV": -0.62, "spin": "up", "filling": 1.0, "share_on_the_near_atoms": 0.65, "largest_shares": {"Si6": 0.32, "Ge16": 0.05, "Si21": 0.05}}, {"eV": 0.89, "spin": "down", "filling": 0.0, "share_on_the_near_atoms": 0.74, "largest_shares": {"Si6": 0.39, "Si5": 0.07}}], "included_correction_for_periodic_images_eV": 0.0}], "passivated_in_HSE06": [{"charge": "0", "net_spin_moment_mu_B": 0, "atoms": [{"atom": "S290", "bonds_angstrom": {"H291": 1.342, "Si6": 2.142}, "bond_angles_degrees": [105.4], "iao_charge": -0.23}, {"atom": "H291", "bonds_angstrom": {"S290": 1.342}, "iao_charge": 0.13}, {"atom": "Si6", "bonds_angstrom": {"S290": 2.142, "Ge16": 2.341, "Ge9": 2.358, "Si5": 2.46}, "bond_angles_degrees": [85.7, 103.3, 103.9, 108.3, 109.6, 141.2], "iao_charge": 0.17, "iao_charge_in_the_clean_stack": 0.11}], "new_bonds_angstrom": {"Si6–S290": 2.14, "S290–H291": 1.34}, "largest_move_of_a_host_atom_angstrom": {"within 5 Å": 0.21, "beyond": 0.09}, "included_correction_for_periodic_images_eV": 0.0, "near_atoms_angstrom": {"S290": [0.73, 0.03, -0.11], "H291": [0.1, 0.9, -0.92], "Si6": [-0.83, -0.92, 1.02], "O213": [-1.48, 0.69, -2.38], "Ge16": [-1.78, 0.85, 2.22], "O276": [0.33, -1.41, -2.65], "Ge9": [0.92, -1.88, 2.28], "Si131": [-1.17, -0.79, -2.95], "O113": [2.79, 1.81, -0.77], "O111": [1.64, -2.99, -0.72], "O180": [0.78, 2.84, -1.88], "Si243": [1.7, -2.26, -2.17], "O117": [-3.2, 1.77, -0.64], "Si5": [-2.5, -2.72, 0.85], "Si1": [2.42, -2.83, 0.74], "Si257": [-2.61, 1.86, -2.15], "Si3": [2.88, 2.54, 0.68], "Si203": [2.3, 2.35, -2.21], "O157": [2.24, 1.08, -3.21], "O177": [-1.81, 3.24, -2.36], "Si154": [-0.33, 3.96, -2.24]}}], "hydrogen's_vibrations_in_r²SCAN": {"charge": "0", "stretches_with_only_that_bond's_atoms_moving_per_cm": [{"bond": "S290–H291", "length_angstrom": 1.344, "with_H": {"harmonic": 2649, "anharmonic_fundamental": 2547}, "with_D": {"harmonic": 1902, "anharmonic_fundamental": 1849}}]}, "higher_forms_with_the_passivant": {"charge 0": {"r²SCAN": [{"eV_higher": 0.15, "net_spin_moment_mu_B": 0, "new_bonds_angstrom": {"Si6–S290": 2.15, "S290–H291": 1.34}}]}}, "run_times": ["r²SCAN relaxation in our DFT code, 13 runs (288 to 290 atoms): 195 to 593 s each on 16 vCPUs (AMD EPYC, Intel Xeon, Intel Xeon 6975P-C).", "search of the defect's forms with the learned potential PET-MAD, 3 runs (288 to 290 atoms): 180 to 378 s each on 16 vCPUs (AMD EPYC, Intel Xeon).", "r²SCAN single point with a search for lower states in our DFT code, 7 runs (288 to 290 atoms): 196 to 568 s each on 32 vCPUs (AMD EPYC, Intel Xeon).", "r²SCAN rough single points on the proposed forms in our DFT code, 5 runs (288 to 290 atoms): 89 to 434 s each on 16 vCPUs (AMD EPYC, Intel Xeon).", "r²SCAN relaxation in our DFT code, 3 runs (288 atoms): 170 to 208 s each on 32 vCPUs (AMD EPYC).", "HSE06 relaxation in our DFT code (289 atoms): 642 s on 32 vCPUs (AMD EPYC).", "HSE06 single point with a search for lower states in our DFT code, 4 runs (288 to 289 atoms): 74 to 87 s each on one H200.", "HSE06 relaxation in our DFT code, 2 runs (288 atoms): 27 to 47 s each on one H200.", "HSE06 relaxation in our DFT code, 2 runs (288 to 290 atoms): 27 to 37 s each on one H100.", "HISS single point with a search for lower states in our DFT code, 3 runs (288 atoms): 84 to 104 s each on one H200.", "HISS single point with a search for lower states in our DFT code, 2 runs (289 to 290 atoms): 104 to 105 s each on one H100.", "TASK single point with a search for lower states in our DFT code, 4 runs (288 to 289 atoms): 206 to 634 s each on 32 vCPUs (AMD EPYC).", "relaxations with a learned potential, and not DFT, 2 runs (290 atoms): 5 to 12 s each on one shared H100.", "HSE06 single point with a search for lower states in our DFT code (290 atoms): 82 s on one H100.", "r²SCAN displacements of hydrogen in our DFT code (290 atoms): 573 s on 16 vCPUs (Intel Xeon)."]}